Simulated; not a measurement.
{"series": "H₂O splitting across Si–Si in amorphous films", "what_changes": "the film", "about": "These values are gathered from the members' own records, and the series may have further members that aren't given here. A pair of members is compared in the methods that have both. The methods disagree on it if two put it in opposite orders, each by more than any stated margin, and it's otherwise too close to tell if one is within that margin. Signs are counted likewise. A percentage is null where the mean size is within the margin. Agreement between methods doesn't show that they're right.", "quantities": [{"quantity": "the lowest top over the free gas, in eV", "methods_and_checks": ["Plane-wave PAW DFT in VASP 6.6.1, at Γ, in periodic amorphous cells with no surface, which a learned potential quenched or annealed and DFT relaxed. The learned potential PET-MAD searched the bonds, and r²SCAN+rVV10 repeated a few. The other methods are single points at its structures. A molecule H–Y splits across a bond M–X, to give M–Y and X–H. It reacts, with no second one to help it, and energies have no zero-point term. A top is a path's highest saddle, and its barrier counts from the lowest minimum found before it, inside the film. A lowest value is among the few bonds that DFT repeated, and a typical one is a mean over about three near the potential's median. Energies over the free gas include the strain of making room in a cell of fixed volume, which a surface would spare, and which can outweigh the bonds' own energies in a dense film or for a large molecule. At a metal, Y usually ends among several cations, of which M is only one and needn't be the nearest, so a film's different bonds can give much the same products. In a silicate X may have no second Si, so that the reaction there cuts no bridge between two Si. These reactions missed our thin check against measurements: the lowest energies of reaction were about 1.1 eV (530%) too low, the measured ones lay between our lowest and typical ones, and one of three orders was wrong. In small molecules all four functionals put such tops about 0.2 eV (15%) under CCSD(T)'s, so their agreement doesn't bound the error. A typical value is also unsure by about 0.2 eV (11 to 27%), from the choice of bonds. In films with a metal, a harder search moved values by up to 0.4 eV (about half their size), and a large molecule's typical ones by far more."], "members": [{"member": "amorphous SiOₓ with x = 1.5", "r²SCAN+rVV10": 0.97, "r²SCAN": 1.18, "rev-vdW-DF2": 1.02, "PBE0-D3(BJ)": 1.21}, {"member": "amorphous SiOₓ with x = 1.75", "r²SCAN+rVV10": 1.52, "r²SCAN": 1.72, "rev-vdW-DF2": 1.57, "PBE0-D3(BJ)": 1.74}, {"member": "hydrogenated amorphous silicon carbide (SiC:H) with 42% H", "r²SCAN+rVV10": 1.27, "r²SCAN": 1.47, "rev-vdW-DF2": 1.3, "PBE0-D3(BJ)": 1.42}, {"member": "hydrogenated amorphous silicon, with 10% H", "r²SCAN+rVV10": 0.61, "r²SCAN": 0.79, "rev-vdW-DF2": 0.71, "PBE0-D3(BJ)": 0.49}, {"member": "silicon-rich hydrogenated amorphous silicon nitride (SiN:H) with 13% H", "r²SCAN+rVV10": 0.13, "r²SCAN": 0.33, "rev-vdW-DF2": 0.29, "PBE0-D3(BJ)": 0.13}], "agreement": {"margin": 0.1, "all methods": {"on_each_member's_sign": {"agree": 5, "disagree": 0}, "on_each_pair's_order": {"agree": 10, "disagree": 0}}, "r²SCAN against r²SCAN+rVV10": {"on_each_member's_sign": {"agree": 5, "disagree": 0}, "on_each_pair's_order": {"agree": 10, "disagree": 0}, "mean_difference": 0.198, "mean_absolute_difference_as_percent_of_the_mean_size": 22.0, "mean_absolute_difference_in_changes_between_members_as_percent_of_their_mean_size": 1.7}, "rev-vdW-DF2 against r²SCAN+rVV10": {"on_each_member's_sign": {"agree": 5, "disagree": 0}, "on_each_pair's_order": {"agree": 10, "disagree": 0}, "mean_difference": 0.078, "mean_absolute_difference_as_percent_of_the_mean_size": 8.7, "mean_absolute_difference_in_changes_between_members_as_percent_of_their_mean_size": 9.0}, "PBE0-D3(BJ) against r²SCAN+rVV10": {"on_each_member's_sign": {"agree": 5, "disagree": 0}, "on_each_pair's_order": {"agree": 10, "disagree": 0}, "mean_difference": 0.098, "mean_absolute_difference_as_percent_of_the_mean_size": 16.2, "mean_absolute_difference_in_changes_between_members_as_percent_of_their_mean_size": 27.3}}}, {"quantity": "the barrier at the bond with the lowest top, in eV", "methods_and_checks": ["Plane-wave PAW DFT in VASP 6.6.1, at Γ, in periodic amorphous cells with no surface, which a learned potential quenched or annealed and DFT relaxed. The learned potential PET-MAD searched the bonds, and r²SCAN+rVV10 repeated a few. The other methods are single points at its structures. A molecule H–Y splits across a bond M–X, to give M–Y and X–H. It reacts, with no second one to help it, and energies have no zero-point term. A top is a path's highest saddle, and its barrier counts from the lowest minimum found before it, inside the film. A lowest value is among the few bonds that DFT repeated, and a typical one is a mean over about three near the potential's median. Energies over the free gas include the strain of making room in a cell of fixed volume, which a surface would spare, and which can outweigh the bonds' own energies in a dense film or for a large molecule. At a metal, Y usually ends among several cations, of which M is only one and needn't be the nearest, so a film's different bonds can give much the same products. In a silicate X may have no second Si, so that the reaction there cuts no bridge between two Si. These reactions missed our thin check against measurements: the lowest energies of reaction were about 1.1 eV (530%) too low, the measured ones lay between our lowest and typical ones, and one of three orders was wrong. In small molecules all four functionals put such tops about 0.2 eV (15%) under CCSD(T)'s, so their agreement doesn't bound the error. A typical value is also unsure by about 0.2 eV (11 to 27%), from the choice of bonds. In films with a metal, a harder search moved values by up to 0.4 eV (about half their size), and a large molecule's typical ones by far more."], "members": [{"member": "amorphous SiOₓ with x = 1.5", "r²SCAN+rVV10": 1.35, "r²SCAN": 1.35, "rev-vdW-DF2": 1.26, "PBE0-D3(BJ)": 1.46}, {"member": "amorphous SiOₓ with x = 1.75", "r²SCAN+rVV10": 2.05, "r²SCAN": 2.05, "rev-vdW-DF2": 1.99, "PBE0-D3(BJ)": 2.16}, {"member": "hydrogenated amorphous silicon carbide (SiC:H) with 42% H", "r²SCAN+rVV10": 1.7, "r²SCAN": 1.71, "rev-vdW-DF2": 1.69, "PBE0-D3(BJ)": 1.79}, {"member": "hydrogenated amorphous silicon, with 10% H", "r²SCAN+rVV10": 1.11, "r²SCAN": 1.09, "rev-vdW-DF2": 1.19, "PBE0-D3(BJ)": 0.93}, {"member": "silicon-rich hydrogenated amorphous silicon nitride (SiN:H) with 13% H", "r²SCAN+rVV10": 0.85, "r²SCAN": 0.85, "rev-vdW-DF2": 0.96, "PBE0-D3(BJ)": 0.82}], "agreement": {"margin": 0.1, "all methods": {"on_each_member's_sign": {"agree": 5, "disagree": 0}, "on_each_pair's_order": {"agree": 9, "disagree": 0, "too_close_to_tell": 1}}, "r²SCAN against r²SCAN+rVV10": {"on_each_member's_sign": {"agree": 5, "disagree": 0}, "on_each_pair's_order": {"agree": 10, "disagree": 0}, "mean_difference": -0.002, "mean_absolute_difference_as_percent_of_the_mean_size": 0.4, "mean_absolute_difference_in_changes_between_members_as_percent_of_their_mean_size": 2.0}, "rev-vdW-DF2 against r²SCAN+rVV10": {"on_each_member's_sign": {"agree": 5, "disagree": 0}, "on_each_pair's_order": {"agree": 9, "disagree": 0, "too_close_to_tell": 1}, "mean_difference": 0.006, "mean_absolute_difference_as_percent_of_the_mean_size": 5.0, "mean_absolute_difference_in_changes_between_members_as_percent_of_their_mean_size": 18.1}, "PBE0-D3(BJ) against r²SCAN+rVV10": {"on_each_member's_sign": {"agree": 5, "disagree": 0}, "on_each_pair's_order": {"agree": 10, "disagree": 0}, "mean_difference": 0.02, "mean_absolute_difference_as_percent_of_the_mean_size": 7.4, "mean_absolute_difference_in_changes_between_members_as_percent_of_their_mean_size": 24.1}}}, {"quantity": "the lowest energy of reaction, in eV", "methods_and_checks": ["Plane-wave PAW DFT in VASP 6.6.1, at Γ, in periodic amorphous cells with no surface, which a learned potential quenched or annealed and DFT relaxed. The learned potential PET-MAD searched the bonds, and r²SCAN+rVV10 repeated a few. The other methods are single points at its structures. A molecule H–Y splits across a bond M–X, to give M–Y and X–H. It reacts, with no second one to help it, and energies have no zero-point term. A top is a path's highest saddle, and its barrier counts from the lowest minimum found before it, inside the film. A lowest value is among the few bonds that DFT repeated, and a typical one is a mean over about three near the potential's median. Energies over the free gas include the strain of making room in a cell of fixed volume, which a surface would spare, and which can outweigh the bonds' own energies in a dense film or for a large molecule. At a metal, Y usually ends among several cations, of which M is only one and needn't be the nearest, so a film's different bonds can give much the same products. In a silicate X may have no second Si, so that the reaction there cuts no bridge between two Si. These reactions missed our thin check against measurements: the lowest energies of reaction were about 1.1 eV (530%) too low, the measured ones lay between our lowest and typical ones, and one of three orders was wrong. In small molecules all four functionals put such tops about 0.2 eV (15%) under CCSD(T)'s, so their agreement doesn't bound the error. A typical value is also unsure by about 0.2 eV (11 to 27%), from the choice of bonds. In films with a metal, a harder search moved values by up to 0.4 eV (about half their size), and a large molecule's typical ones by far more."], "members": [{"member": "amorphous SiOₓ with x = 1.5", "r²SCAN+rVV10": -1.5, "r²SCAN": -1.3, "rev-vdW-DF2": -1.26, "PBE0-D3(BJ)": -1.29}, {"member": "amorphous SiOₓ with x = 1.75", "r²SCAN+rVV10": -0.73, "r²SCAN": -0.56, "rev-vdW-DF2": -0.35, "PBE0-D3(BJ)": -0.59}, {"member": "hydrogenated amorphous silicon carbide (SiC:H) with 42% H", "r²SCAN+rVV10": -1.6, "r²SCAN": -1.4, "rev-vdW-DF2": -1.27, "PBE0-D3(BJ)": -1.42}, {"member": "hydrogenated amorphous silicon, with 10% H", "r²SCAN+rVV10": -1.88, "r²SCAN": -1.7, "rev-vdW-DF2": -1.67, "PBE0-D3(BJ)": -1.86}, {"member": "silicon-rich hydrogenated amorphous silicon nitride (SiN:H) with 13% H", "r²SCAN+rVV10": -3.05, "r²SCAN": -2.84, "rev-vdW-DF2": -2.77, "PBE0-D3(BJ)": -2.86}], "agreement": {"margin": 0.1, "all methods": {"on_each_member's_sign": {"agree": 5, "disagree": 0}, "on_each_pair's_order": {"agree": 9, "disagree": 0, "too_close_to_tell": 1}}, "r²SCAN against r²SCAN+rVV10": {"on_each_member's_sign": {"agree": 5, "disagree": 0}, "on_each_pair's_order": {"agree": 9, "disagree": 0, "too_close_to_tell": 1}, "mean_difference": 0.192, "mean_absolute_difference_as_percent_of_the_mean_size": 11.0, "mean_absolute_difference_in_changes_between_members_as_percent_of_their_mean_size": 2.0}, "rev-vdW-DF2 against r²SCAN+rVV10": {"on_each_member's_sign": {"agree": 5, "disagree": 0}, "on_each_pair's_order": {"agree": 9, "disagree": 0, "too_close_to_tell": 1}, "mean_difference": 0.288, "mean_absolute_difference_as_percent_of_the_mean_size": 16.4, "mean_absolute_difference_in_changes_between_members_as_percent_of_their_mean_size": 8.6}, "PBE0-D3(BJ) against r²SCAN+rVV10": {"on_each_member's_sign": {"agree": 5, "disagree": 0}, "on_each_pair's_order": {"agree": 9, "disagree": 0, "too_close_to_tell": 1}, "mean_difference": 0.148, "mean_absolute_difference_as_percent_of_the_mean_size": 8.4, "mean_absolute_difference_in_changes_between_members_as_percent_of_their_mean_size": 8.6}}}, {"quantity": "a typical top over the free gas, in eV", "methods_and_checks": ["Plane-wave PAW DFT in VASP 6.6.1, at Γ, in periodic amorphous cells with no surface, which a learned potential quenched or annealed and DFT relaxed. The learned potential PET-MAD searched the bonds, and r²SCAN+rVV10 repeated a few. The other methods are single points at its structures. A molecule H–Y splits across a bond M–X, to give M–Y and X–H. It reacts, with no second one to help it, and energies have no zero-point term. A top is a path's highest saddle, and its barrier counts from the lowest minimum found before it, inside the film. A lowest value is among the few bonds that DFT repeated, and a typical one is a mean over about three near the potential's median. Energies over the free gas include the strain of making room in a cell of fixed volume, which a surface would spare, and which can outweigh the bonds' own energies in a dense film or for a large molecule. At a metal, Y usually ends among several cations, of which M is only one and needn't be the nearest, so a film's different bonds can give much the same products. In a silicate X may have no second Si, so that the reaction there cuts no bridge between two Si. These reactions missed our thin check against measurements: the lowest energies of reaction were about 1.1 eV (530%) too low, the measured ones lay between our lowest and typical ones, and one of three orders was wrong. In small molecules all four functionals put such tops about 0.2 eV (15%) under CCSD(T)'s, so their agreement doesn't bound the error. A typical value is also unsure by about 0.2 eV (11 to 27%), from the choice of bonds. In films with a metal, a harder search moved values by up to 0.4 eV (about half their size), and a large molecule's typical ones by far more."], "members": [{"member": "amorphous SiOₓ with x = 1.5", "note": "It's over 2 bonds. The potential found a path of this reaction's own at only 15 of 24 random bonds.", "r²SCAN+rVV10": 1.88, "r²SCAN": 2.1, "rev-vdW-DF2": 1.89, "PBE0-D3(BJ)": 2.13}, {"member": "amorphous SiOₓ with x = 1.75", "note": "It's over 3 bonds. The potential found a path of this reaction's own at only 4 of 24 random bonds.", "r²SCAN+rVV10": 1.65, "r²SCAN": 1.85, "rev-vdW-DF2": 1.72, "PBE0-D3(BJ)": 1.87}, {"member": "hydrogenated amorphous silicon carbide (SiC:H) with 42% H", "note": "It's over 3 bonds. The potential found a path of this reaction's own at only 19 of 40 random bonds.", "r²SCAN+rVV10": 2.53, "r²SCAN": 2.75, "rev-vdW-DF2": 2.52, "PBE0-D3(BJ)": 2.68}, {"member": "hydrogenated amorphous silicon, with 10% H", "note": "It's over 3 bonds. The potential found a path of this reaction's own at only 10 of 24 random bonds. A doubt at one of them: The path's stretches weren't all joined by saddles' own descents, so it may have a further hump. A doubt at one of them: The path's stretches weren't all joined by saddles' own descents, so it may have a further hump.", "r²SCAN+rVV10": 2.21, "r²SCAN": 2.43, "rev-vdW-DF2": 2.07, "PBE0-D3(BJ)": 2.23}, {"member": "silicon-rich hydrogenated amorphous silicon nitride (SiN:H) with 13% H", "note": "It's over 3 bonds. The potential found a path of this reaction's own at only 6 of 24 random bonds. M and X stay bonded at 1 of them.", "r²SCAN+rVV10": 1.57, "r²SCAN": 1.81, "rev-vdW-DF2": 1.62, "PBE0-D3(BJ)": 1.65}], "agreement": {"margin": 0.1, "all methods": {"on_each_member's_sign": {"agree": 5, "disagree": 0}, "on_each_pair's_order": {"agree": 8, "disagree": 0, "too_close_to_tell": 2}}, "r²SCAN against r²SCAN+rVV10": {"on_each_member's_sign": {"agree": 5, "disagree": 0}, "on_each_pair's_order": {"agree": 9, "disagree": 0, "too_close_to_tell": 1}, "mean_difference": 0.22, "mean_absolute_difference_as_percent_of_the_mean_size": 11.2, "mean_absolute_difference_in_changes_between_members_as_percent_of_their_mean_size": 3.2}, "rev-vdW-DF2 against r²SCAN+rVV10": {"on_each_member's_sign": {"agree": 5, "disagree": 0}, "on_each_pair's_order": {"agree": 9, "disagree": 0, "too_close_to_tell": 1}, "mean_difference": -0.004, "mean_absolute_difference_as_percent_of_the_mean_size": 2.8, "mean_absolute_difference_in_changes_between_members_as_percent_of_their_mean_size": 19.4}, "PBE0-D3(BJ) against r²SCAN+rVV10": {"on_each_member's_sign": {"agree": 5, "disagree": 0}, "on_each_pair's_order": {"agree": 8, "disagree": 0, "too_close_to_tell": 2}, "mean_difference": 0.144, "mean_absolute_difference_as_percent_of_the_mean_size": 7.3, "mean_absolute_difference_in_changes_between_members_as_percent_of_their_mean_size": 24.2}}}, {"quantity": "a typical barrier, in eV", "methods_and_checks": ["Plane-wave PAW DFT in VASP 6.6.1, at Γ, in periodic amorphous cells with no surface, which a learned potential quenched or annealed and DFT relaxed. The learned potential PET-MAD searched the bonds, and r²SCAN+rVV10 repeated a few. The other methods are single points at its structures. A molecule H–Y splits across a bond M–X, to give M–Y and X–H. It reacts, with no second one to help it, and energies have no zero-point term. A top is a path's highest saddle, and its barrier counts from the lowest minimum found before it, inside the film. A lowest value is among the few bonds that DFT repeated, and a typical one is a mean over about three near the potential's median. Energies over the free gas include the strain of making room in a cell of fixed volume, which a surface would spare, and which can outweigh the bonds' own energies in a dense film or for a large molecule. At a metal, Y usually ends among several cations, of which M is only one and needn't be the nearest, so a film's different bonds can give much the same products. In a silicate X may have no second Si, so that the reaction there cuts no bridge between two Si. These reactions missed our thin check against measurements: the lowest energies of reaction were about 1.1 eV (530%) too low, the measured ones lay between our lowest and typical ones, and one of three orders was wrong. In small molecules all four functionals put such tops about 0.2 eV (15%) under CCSD(T)'s, so their agreement doesn't bound the error. A typical value is also unsure by about 0.2 eV (11 to 27%), from the choice of bonds. In films with a metal, a harder search moved values by up to 0.4 eV (about half their size), and a large molecule's typical ones by far more."], "members": [{"member": "amorphous SiOₓ with x = 1.5", "note": "It's over 2 bonds. The potential found a path of this reaction's own at only 15 of 24 random bonds.", "r²SCAN+rVV10": 2.44, "r²SCAN": 2.45, "rev-vdW-DF2": 2.32, "PBE0-D3(BJ)": 2.58}, {"member": "amorphous SiOₓ with x = 1.75", "note": "It's over 3 bonds. The potential found a path of this reaction's own at only 4 of 24 random bonds.", "r²SCAN+rVV10": 1.97, "r²SCAN": 1.97, "rev-vdW-DF2": 1.92, "PBE0-D3(BJ)": 2.09}, {"member": "hydrogenated amorphous silicon carbide (SiC:H) with 42% H", "note": "It's over 3 bonds. The potential found a path of this reaction's own at only 19 of 40 random bonds.", "r²SCAN+rVV10": 2.81, "r²SCAN": 2.82, "rev-vdW-DF2": 2.7, "PBE0-D3(BJ)": 2.92}, {"member": "hydrogenated amorphous silicon, with 10% H", "note": "It's over 3 bonds. The potential found a path of this reaction's own at only 10 of 24 random bonds. A doubt at one of them: The path's stretches weren't all joined by saddles' own descents, so it may have a further hump. A doubt at one of them: The path's stretches weren't all joined by saddles' own descents, so it may have a further hump.", "r²SCAN+rVV10": 1.02, "r²SCAN": 1.02, "rev-vdW-DF2": 0.94, "PBE0-D3(BJ)": 1.13}, {"member": "silicon-rich hydrogenated amorphous silicon nitride (SiN:H) with 13% H", "note": "It's over 3 bonds. The potential found a path of this reaction's own at only 6 of 24 random bonds. M and X stay bonded at 1 of them.", "r²SCAN+rVV10": 1.53, "r²SCAN": 1.54, "rev-vdW-DF2": 1.52, "PBE0-D3(BJ)": 1.62}], "agreement": {"margin": 0.1, "all methods": {"on_each_member's_sign": {"agree": 5, "disagree": 0}, "on_each_pair's_order": {"agree": 10, "disagree": 0}}, "r²SCAN against r²SCAN+rVV10": {"on_each_member's_sign": {"agree": 5, "disagree": 0}, "on_each_pair's_order": {"agree": 10, "disagree": 0}, "mean_difference": 0.006, "mean_absolute_difference_as_percent_of_the_mean_size": 0.3, "mean_absolute_difference_in_changes_between_members_as_percent_of_their_mean_size": 0.7}, "rev-vdW-DF2 against r²SCAN+rVV10": {"on_each_member's_sign": {"agree": 5, "disagree": 0}, "on_each_pair's_order": {"agree": 10, "disagree": 0}, "mean_difference": -0.074, "mean_absolute_difference_as_percent_of_the_mean_size": 3.8, "mean_absolute_difference_in_changes_between_members_as_percent_of_their_mean_size": 6.2}, "PBE0-D3(BJ) against r²SCAN+rVV10": {"on_each_member's_sign": {"agree": 5, "disagree": 0}, "on_each_pair's_order": {"agree": 10, "disagree": 0}, "mean_difference": 0.114, "mean_absolute_difference_as_percent_of_the_mean_size": 5.8, "mean_absolute_difference_in_changes_between_members_as_percent_of_their_mean_size": 2.4}}}, {"quantity": "a typical energy of reaction, in eV", "methods_and_checks": ["Plane-wave PAW DFT in VASP 6.6.1, at Γ, in periodic amorphous cells with no surface, which a learned potential quenched or annealed and DFT relaxed. The learned potential PET-MAD searched the bonds, and r²SCAN+rVV10 repeated a few. The other methods are single points at its structures. A molecule H–Y splits across a bond M–X, to give M–Y and X–H. It reacts, with no second one to help it, and energies have no zero-point term. A top is a path's highest saddle, and its barrier counts from the lowest minimum found before it, inside the film. A lowest value is among the few bonds that DFT repeated, and a typical one is a mean over about three near the potential's median. Energies over the free gas include the strain of making room in a cell of fixed volume, which a surface would spare, and which can outweigh the bonds' own energies in a dense film or for a large molecule. At a metal, Y usually ends among several cations, of which M is only one and needn't be the nearest, so a film's different bonds can give much the same products. In a silicate X may have no second Si, so that the reaction there cuts no bridge between two Si. These reactions missed our thin check against measurements: the lowest energies of reaction were about 1.1 eV (530%) too low, the measured ones lay between our lowest and typical ones, and one of three orders was wrong. In small molecules all four functionals put such tops about 0.2 eV (15%) under CCSD(T)'s, so their agreement doesn't bound the error. A typical value is also unsure by about 0.2 eV (11 to 27%), from the choice of bonds. In films with a metal, a harder search moved values by up to 0.4 eV (about half their size), and a large molecule's typical ones by far more."], "members": [{"member": "amorphous SiOₓ with x = 1.5", "note": "It's over 2 bonds. The potential found a path of this reaction's own at only 15 of 24 random bonds.", "r²SCAN+rVV10": -0.49, "r²SCAN": -0.28, "rev-vdW-DF2": -0.3, "PBE0-D3(BJ)": -0.32}, {"member": "amorphous SiOₓ with x = 1.75", "note": "It's over 3 bonds. The potential found a path of this reaction's own at only 4 of 24 random bonds.", "r²SCAN+rVV10": -0.36, "r²SCAN": -0.17, "rev-vdW-DF2": -0.1, "PBE0-D3(BJ)": -0.17}, {"member": "hydrogenated amorphous silicon carbide (SiC:H) with 42% H", "note": "It's over 3 bonds. The potential found a path of this reaction's own at only 19 of 40 random bonds.", "r²SCAN+rVV10": 0.05, "r²SCAN": 0.24, "rev-vdW-DF2": 0.26, "PBE0-D3(BJ)": 0.15}, {"member": "hydrogenated amorphous silicon, with 10% H", "note": "It's over 3 bonds. The potential found a path of this reaction's own at only 10 of 24 random bonds.", "r²SCAN+rVV10": 0.72, "r²SCAN": 0.92, "rev-vdW-DF2": 0.72, "PBE0-D3(BJ)": 0.76}, {"member": "silicon-rich hydrogenated amorphous silicon nitride (SiN:H) with 13% H", "note": "It's over 3 bonds. The potential found a path of this reaction's own at only 6 of 24 random bonds. M and X stay bonded at 1 of them.", "r²SCAN+rVV10": -0.04, "r²SCAN": 0.18, "rev-vdW-DF2": 0.19, "PBE0-D3(BJ)": -0.05}], "agreement": {"margin": 0.1, "all methods": {"on_each_member's_sign": {"agree": 2, "disagree": 0, "too_close_to_tell": 3}, "on_each_pair's_order": {"agree": 9, "disagree": 0, "too_close_to_tell": 1}}, "r²SCAN against r²SCAN+rVV10": {"on_each_member's_sign": {"agree": 3, "disagree": 0, "too_close_to_tell": 2}, "on_each_pair's_order": {"agree": 9, "disagree": 0, "too_close_to_tell": 1}, "mean_difference": 0.202, "mean_absolute_difference_as_percent_of_the_mean_size": 60.8, "mean_absolute_difference_in_changes_between_members_as_percent_of_their_mean_size": 2.8}, "rev-vdW-DF2 against r²SCAN+rVV10": {"on_each_member's_sign": {"agree": 2, "disagree": 0, "too_close_to_tell": 3}, "on_each_pair's_order": {"agree": 9, "disagree": 0, "too_close_to_tell": 1}, "mean_difference": 0.178, "mean_absolute_difference_as_percent_of_the_mean_size": 53.6, "mean_absolute_difference_in_changes_between_members_as_percent_of_their_mean_size": 19.8}, "PBE0-D3(BJ) against r²SCAN+rVV10": {"on_each_member's_sign": {"agree": 3, "disagree": 0, "too_close_to_tell": 2}, "on_each_pair's_order": {"agree": 9, "disagree": 0, "too_close_to_tell": 1}, "mean_difference": 0.098, "mean_absolute_difference_as_percent_of_the_mean_size": 30.7, "mean_absolute_difference_in_changes_between_members_as_percent_of_their_mean_size": 18.7}}}]}